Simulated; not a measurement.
{"formula": "Ni3Ir2", "space_group": "R-3m", "property": "electric field gradients and quadrupole couplings", "method": {"name": "r²SCAN", "program": "our DFT code", "known_error": "These runs use our DFT code's usual PAW data, as the ground state did."}, "notes": ["The gradients are for atoms at rest. Vzz is the tensor's principal value of largest size. A coupling is the size of eQVzz/h, for the isotope's tabulated quadrupole moment Q (Stone, IAEA, INDC(NDS)-0833, 2021). A site's number counts its element's sites in the structure's order.", "Spin–orbit coupling is left out, which can move the gradients at and beside Ir. In our tests it moved some heavy elements' by next to nothing, and Bi's in Bi₂Se₃ by over half.", "The gradients are those of the magnetic state, whose order, uneven filling of the orbitals or slight distortion can give a site a gradient or an asymmetry that the structure's symmetry forbids. Where it makes a site's atoms differ, the largest is given. An NQR line leaves out the hyperfine field of that order, which would split it.", "The remaining notes are on the crystal's structure and ground state.", "r²SCAN can give a metal moments that are too large, or that the real one lacks, and can choose the wrong order."], "caution": "Some of these results are doubtful; see the notes after them.", "structure": {"cell": {"a": 2.631, "c": 31.076}, "sites": [["Ni", "3a", 0, 0, 0], ["Ni", "6c", 0, 0, 0.1979], ["Ir", "6c", 0, 0, 0.4011]], "relaxed_in": "r²SCAN", "starting_structure": "a calculated one from the Alexandria database"}, "values": {"sites": {"Ni1": {"Vzz_1e21_V_per_m2": 1.86, "asymmetry": 0.0, "isotope": "61Ni", "quadrupole_coupling_size_MHz": 7.27, "highest_NQR_line_MHz": 3.63}, "Ni2": {"Vzz_1e21_V_per_m2": 0.96, "asymmetry": 0.0, "isotope": "61Ni", "quadrupole_coupling_size_MHz": 3.75, "highest_NQR_line_MHz": 1.88}, "Ir": {"Vzz_1e21_V_per_m2": 6.24, "asymmetry": 0.0, "Vzz_axis": "along c", "isotope": "191Ir", "quadrupole_coupling_size_MHz": 123, "highest_NQR_line_MHz": 61.6}}}, "ground_state": {"method": "r²SCAN", "program": "our DFT code", "energy_above_hull_meV_per_atom": 58, "magnetic_order": "ferromagnetic"}, "notes_on_the_results": {"notes": ["At Ir, a coarser mesh of k-points changes the gradient by 6%.", "By Löwdin's projections in our DFT code, Ir's d orbitals hold 7.98 electrons, and dxy + dx²−y² − (dxz + dyz)/2 − dz² is −0.23, with z along the axis of Vzz. These counts move charge from anions to cations, so they compare only between sites with like neighbours, and to about 0.03 electron. A positive imbalance makes Vzz more positive, but uneven p orbitals, which aren't counted, often outweigh it.", "The gradient at Ir is less sure than the known error says.", "The gradient at Ni1 and Ni2 is less sure than the known error says. In our repeats of gradients over 0.3 × 10²¹ V/m² that passed our other checks, our DFT code's and VASP's sizes differed by over a quarter at 17 of 48 sites of Ni, against 4% of the sites of most other elements.", "At Ni1 and Ni2, a coarser mesh of k-points may change the gradient by up to a quarter, or by 0.04 × 10²¹ V/m² where it is small."]}, "run_times": {"this_property": ["Our DFT code, r²SCAN single point with electric field gradients (5 atoms, 8,192 k-points, spin-polarised): 61 s on 16 vCPUs (Intel Xeon).", "Our DFT code, r²SCAN single point with electric field gradients on a coarser k-mesh as a check (5 atoms, 3,125 k-points, spin-polarised): 98 s on 4 vCPUs (Intel Xeon).", "Our DFT code, r²SCAN single point (5 atoms, 1,600 k-points, spin-polarised): 61 s on 4 vCPUs (AMD EPYC).", "Together these used 27 vCPU-minutes."]}}